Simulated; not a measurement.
{"formula": "Fe4N", "space_group": "Pm-3m", "property": "relaxed structure and ground state", "method": {"name": "r²SCAN0", "program": "dft", "in_general": "The crystal is relaxed with density functional theory in a plane-wave PAW code, using r²SCAN0, a hybrid of r²SCAN with a quarter of exact exchange, with spin. DFT starts from a learned potential's guess (PET-MAD or PET-OMat) where that lies near the starting structure, and from the starting structure too where the guess goes far. A few collinear magnetic orders are tried wherever a moment survives, and the relaxation keeps the starting symmetry unless such an order lowers it. All this is at 0 K, for perfectly ordered crystals, without zero-point energy, spin–orbit coupling, a Hubbard U or long-range dispersion forces. Here r²SCAN relaxes each crystal first and searches its magnetic orders. r²SCAN0 then relaxes it again on a coarser k-mesh, and its energy is corrected to the usual mesh by the change that r²SCAN shows between the two. In HSE06, where we tested it, that leaves an error of about 2 meV per atom in an insulator, and up to 20 in a metal. Where both functionals give a crystal no moments and a gap of over 0.15 eV, and r²SCAN shows that the coarser mesh displaces its structure, that is corrected in the same way.", "caveats": ["This is the accepted structure, with N in an octahedron of Fe. It has also been described in P-43m."]}, "notes": ["r²SCAN0 began from r²SCAN's result, and ran on a coarser k-mesh. Its energy is corrected to the usual mesh by the change that r²SCAN shows between the two, which in a metal leaves it uncertain by 5 to 20 meV per atom."], "caution": "Some of these results are doubtful; see the notes after them.", "structure": {"cell": {"a": 3.813}, "sites": [["Fe", "1a", 0, 0, 0], ["Fe", "3c", 0, 0.5, 0.5], ["N", "1b", 0.5, 0.5, 0.5]], "relaxed_in": "r²SCAN0", "starting_structure": "a calculated one from the Alexandria database", "before_relaxation": {"space_group": "Pm-3m", "cell": {"a": 3.793}, "sites": [["Fe", "1a", 0, 0, 0], ["Fe", "3c", 0, 0.5, 0.5], ["N", "1b", 0.5, 0.5, 0.5]]}}, "values": {"volume_Å3_per_atom": 11.09, "density_g_per_cm3": 7.11, "formation_energy_eV_per_atom": -0.003, "band_gap_eV": 0.0, "magnetic_order": "ferromagnetic", "net_spin_moment_μB_per_formula_unit": 11.47, "largest_atomic_spin_moment_μB": 3.24}, "notes_on_the_results": {"notes": ["Relaxed Fe₄N: space group Pm-3m, 5 atoms in the primitive cell, 11.09 Å³ per atom, 7.11 g/cm³", "Neighbours: Fe1 has 12 Fe at 2.70 Å [cuboctahedron]. Fe2 has 2 N at 1.91 Å (180° apart) and 12 Fe at 2.70 Å. N has 6 Fe at 1.91 Å [NFe₆ octahedron].", "Formation energy: −0.003 eV per atom, from ferromagnetic bcc Fe (space group Im-3m) and N₂ molecules.", "Magnetism: ferromagnetic, with a net moment of 11.47 μB per formula unit (μ₀M = 2.410 T). The pairs that N bridges at over 140° are Fe–N–Fe at 3.81 Å (180°). The moments within atomic spheres, whose radii are about 0.4 of each atom's shortest bond and so grow with it, are Fe1 3.24, Fe2 2.89 μB. r²SCAN searched the magnetic orders from 11 collinear starts, and its best with opposed spins was then relaxed in r²SCAN0 too. In r²SCAN0 that lies 25 meV per Fe above parallel spins, give or take 25 on these k-meshes. In r²SCAN itself, the best order with opposed spins lies 272 meV per Fe above parallel spins.", "A second start, from d or f orbitals that a U had ordered, didn't converge. So a lower state with a gap may have been missed, which can lie 0.1 eV per atom or more below this one.", "r²SCAN had relaxed the crystal to 10.90 Å³ per atom.", "Band gap (r²SCAN0): none, so it is a metal. The run keeps the crystal's symmetry, so it would miss a gap that needs orbitals or charges to order."], "on_the_method": {"caveats": ["A second start, from d or f orbitals that a U had ordered, didn't converge. So a lower state with a gap may have been missed, which can lie 0.1 eV per atom or more below this one."]}}, "run_times": {"this_calculation": ["The learned potential PET-OMat, first guess at the structure, which DFT may not use (5 atoms): 9 s on 4 vCPUs (AMD EPYC).", "r²SCAN single point, 18 runs: from 3 s (5 atoms, 9×9×9 k-mesh, light settings) to 36 s (10 atoms, 7×7×7 k-mesh, spin-polarised, light settings) on 4 vCPUs, summing to 3.6 min.", "r²SCAN single point, 2 runs (spin-polarised): 13 s (20 atoms, 256 k-points, light settings) and 24 s (5 atoms, 1,404 k-points) on 16 vCPUs (Intel Xeon).", "r²SCAN relaxation, 2 runs (5 atoms, 686 k-points, spin-polarised): 7 s (5 steps) and 15 s (6 steps) on 4 vCPUs (AMD EPYC).", "r²SCAN relaxation (10 atoms, 384 k-points, spin-polarised, 7 steps): 16 s on 16 vCPUs (AMD EPYC).", "r²SCAN single point, 3 runs (5 atoms, spin-polarised): from 10 s to 52 s (both of those: 9×9×9 k-mesh, light settings) on 4 vCPUs, summing to 87 s.", "r²SCAN relaxation (5 atoms, 686 k-points, spin-polarised, 8 steps): 81 s on 4 vCPUs (AMD EPYC).", "r²SCAN0 single point, 3 runs (5 atoms, 256 k-points, spin-polarised): 80 s to 47 min each on 16 vCPUs (Intel Xeon), summing to 51 min.", "PBEsol+U single point, 4 runs (5 atoms, 54 k-points, spin-polarised): 16 s to 2.5 min each on 4 vCPUs, summing to 4.0 min.", "PBEsol+U search for the lowest filling of the orbitals, 2 runs (5 atoms, 54 k-points, spin-polarised, light settings): 41 s to 2.0 min each on 4 vCPUs (AMD EPYC).", "r²SCAN0 single point, with its SCF unconverged, 2 runs (5 atoms, 256 k-points, spin-polarised): 92 s to 1.9 min each on 16 vCPUs (Intel Xeon).", "PBEsol+U single point (5 atoms, 54 k-points, spin-polarised): 16 s on 4 vCPUs (Intel Xeon).", "r²SCAN0 relaxation, 2 runs (5 atoms, 256 k-points, spin-polarised): 5.0 min (5 steps) and 78 min (8 steps) on 16 vCPUs (Intel Xeon).", "Together these used 38 vCPU-hours."]}}